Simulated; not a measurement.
{"formula": "Cs2BaPu3O12", "space_group": "P-1", "property": "electric field gradients and quadrupole couplings", "method": {"name": "r²SCAN+U (U = 1 eV on Pu)", "program": "dft", "known_error": "In our tests on 74 crystals, none a known magnet or with a U, 83 quadrupole couplings lay typically 10% from the measured ones, but small ones can be far off, and in four salts with nearly degenerate d orbitals Fe's Mössbauer splittings were mostly 1.6 to 3 times too large."}, "notes": ["The gradients are for atoms at rest. Vzz is the tensor's principal value of largest size. A coupling is the size of eQVzz/h, for the isotope's tabulated quadrupole moment Q (Stone, IAEA, INDC(NDS)-0833, 2021). A site's number counts its element's sites in the structure's order.", "Spin–orbit coupling is left out, which can move the gradients at and beside Pu. In our tests it moved some heavy elements' by next to nothing, and Bi's in Bi₂Se₃ by over half.", "The gradients are those of the magnetic state, whose order, uneven filling of the orbitals or slight distortion can give a site a gradient or an asymmetry that the structure's symmetry forbids. Where it makes a site's atoms differ, the largest is given. An NQR line leaves out the hyperfine field of that order, which would split it.", "The remaining notes are on the crystal's structure and ground state.", "With spin–orbit coupling a gap in r²SCAN+U is usually too narrow, so it needn't be nearer the real one than the gap without.", "r²SCAN+U can choose the wrong magnetic order, or give one to a crystal that really has none."], "caution": "Some of these results are doubtful; see the notes after them.", "values": {"sites": {"Cs": {"Vzz_1e21_V_per_m2": 6.57, "asymmetry": 0.99, "isotope": "133Cs", "quadrupole_coupling_size_MHz": 0.545, "highest_NQR_line_MHz": 0.104}, "Ba": {"Vzz_1e21_V_per_m2": 9.34, "asymmetry": 0.64, "isotope": "137Ba", "quadrupole_coupling_size_MHz": 53.3, "highest_NQR_line_MHz": 28.4}, "Pu1": {"Vzz_1e21_V_per_m2": null}, "Pu2": {"Vzz_1e21_V_per_m2": null}, "Pu3": {"Vzz_1e21_V_per_m2": null}, "O1": {"Vzz_1e21_V_per_m2": 5.15, "asymmetry": 0.58, "Vzz_axis": "at 17° to its shortest bond (to Pu)", "isotope": "17O", "quadrupole_coupling_size_MHz": 3.19, "highest_NQR_line_MHz": 0.904}, "O2": {"Vzz_1e21_V_per_m2": 5.6, "asymmetry": 0.05, "Vzz_axis": "towards a neighbouring Pu", "isotope": "17O", "quadrupole_coupling_size_MHz": 3.47, "highest_NQR_line_MHz": 1.04}, "O3": {"Vzz_1e21_V_per_m2": 5.59, "asymmetry": 0.14, "Vzz_axis": "towards a neighbouring Pu", "isotope": "17O", "quadrupole_coupling_size_MHz": 3.46, "highest_NQR_line_MHz": 1.03}, "O4": {"Vzz_1e21_V_per_m2": 4.9, "asymmetry": 0.72, "Vzz_axis": "towards a neighbouring Pu", "isotope": "17O", "quadrupole_coupling_size_MHz": 3.03, "highest_NQR_line_MHz": 0.84}, "O5": {"Vzz_1e21_V_per_m2": 3.73, "asymmetry": 0.61, "Vzz_axis": "at 16° to its shortest bond (to Pu)", "isotope": "17O", "quadrupole_coupling_size_MHz": 2.31, "highest_NQR_line_MHz": 0.652}, "O6": {"Vzz_1e21_V_per_m2": 4.17, "asymmetry": 0.13, "Vzz_axis": "towards a neighbouring Pu", "isotope": "17O", "quadrupole_coupling_size_MHz": 2.58, "highest_NQR_line_MHz": 0.773}}}, "structure": {"cell": {"a": 7.338, "b": 7.642, "c": 7.671, "alpha": 62.89, "beta": 63.43, "gamma": 63.6}, "sites": [["Cs", "2i", 0.3631, 0.3891, 0.3938], ["Ba", "1a", 0, 0, 0], ["Pu", "1b", 0, 0, 0.5], ["Pu", "1c", 0, 0.5, 0], ["Pu", "1d", 0.5, 0, 0], ["O", "2i", 0.0105, 0.6944, 0.6863], ["O", "2i", 0.1927, 0.9884, 0.5976], ["O", "2i", 0.1971, 0.5935, 0.9872], ["O", "2i", 0.2297, 0.2678, 0.8882], ["O", "2i", 0.2408, 0.8865, 0.26], ["O", "2i", 0.472, 0.8821, 0.8628]], "relaxed_in": "r²SCAN+U (U = 1 eV on Pu)", "starting_structure": "a calculated one from the Alexandria database"}, "ground_state": {"method": "r²SCAN+U", "program": "dft", "energy_above_hull_meV_per_atom": 0, "magnetic_order": "ferrimagnetic", "kind_of_order_is_decided_in_this_method": false}, "notes_on_the_results": {"notes": ["In 10²¹ V/m², Vzz comes out as +109 (asymmetry 0.08) at Pu1, +104 (asymmetry 0.12) at Pu2 and +125 (asymmetry 0.33) at Pu3. That isn't given as a value, since the f shell may be partly filled, and this calculation can't be relied on for which of its orbitals are filled.", "By Löwdin's projections, O1's p orbital along the axis of Vzz holds 1.46 electrons, and the two across it 1.61 each on average; O2's p orbital along the axis of Vzz holds 1.42 electrons, and the two across it 1.56 each on average; O3's p orbital along the axis of Vzz holds 1.42 electrons, and the two across it 1.56 each on average. These counts move charge from anions to cations, so they compare only between sites with like neighbours, and to about 0.03 electron. In our tests an imbalance of under 0.2 electron followed the gradient poorly.", "Where the asymmetry is near 1, Vzz's sign and axis say little.", "The remaining notes are on the crystal's structure and ground state.", "The crystal's relaxation moved far from the starting structure.", "The crystal's relaxation began in space group R-3m with 18 atoms in the primitive cell, and didn't keep that symmetry.", "The ground state's moments on plutonium are the spins alone, without the orbital moments that spin–orbit coupling brings. The real moments on plutonium, and their order, may be quite different, or they may vanish.", "The magnetic order is undecided, since the lowest states are too close to rank with confidence.", "The electrons with a U may settle in several states, and this is the lowest that a search found in this cell. An order of f orbitals can distort a crystal far more here than it really does."]}, "run_times": {"this_property": ["r²SCAN+U single point with electric field gradients (18 atoms, 144 k-points, spin-polarised): 38 s on 16 vCPUs (AMD EPYC).", "r²SCAN+U single point (18 atoms, 144 k-points, spin-polarised): 4.5 min on 16 vCPUs (Intel Xeon).", "Together these used 83 vCPU-minutes."]}}